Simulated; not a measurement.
{"formula": "Ir2B", "space_group": "P6_3/mmc", "property": "Bader charges", "method": {"name": "r²SCAN, with Bader's analysis of the density", "program": "our DFT code", "known_error": "In our tests on over 100 crystals, our DFT code's and VASP's mean charges of an element differed by 0.01 e in the median, and by about 0.3 e at most, in perchlorates, where our DFT code's match a calculation with all the electrons."}, "notes": ["A Bader charge is not an oxidation state: in a salt it's usually smaller, and in an alloy it also counts how the atoms share the space.", "Our own script averages the atoms' charges, and gives any maximum of the density on a bond between two like atoms of a non-metal or metalloid to those atoms.", "Electrons between the atoms, as in an electride, count as an atom's unless the density has a maximum there.", "The values leave out spin–orbit coupling."], "structure": {"cell": {"a": 2.765, "c": 10.727}, "sites": [["Ir", "4f", "1/3", "2/3", 0.6124], ["B", "2c", "1/3", "2/3", 0.25]], "relaxed_in": "r²SCAN", "starting_structure": "a calculated one, made by putting other elements into a structure from the Materials Project or the Crystallography Open Database and relaxing it with the learned potential PET-OMat"}, "values": {"mean_charges_e": {"Ir": -0.2, "B": 0.4}, "mean_basin_volumes_Å3": {"Ir": 14.9, "B": 5.6}}, "ground_state": {"method": "r²SCAN", "program": "our DFT code", "energy_above_hull_meV_per_atom": 47, "magnetic_order": "none"}, "notes_on_the_results": {"notes": ["The remaining notes are on the crystal's structure and ground state.", "Another structure of this formula, one from our own calculations in space group P2_1/m, lies 47 meV per atom below the crystal."]}, "run_times": {"this_property": ["Our DFT code, r²SCAN single point with Bader charges (6 atoms, 1,620 k-points): 11 s on 4 vCPUs (AMD EPYC)."]}}